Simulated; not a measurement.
{"material": "amorphous Al₂Zr₂O₇ on 3C-SiC", "family": "amorphous insulators on silicon, germanium and other cubic channels", "design": {"channel": "3C-SiC", "host": "Al", "guest": "Zr", "share": 0.5, "nitrogen": 0}, "what": "one periodic stack of amorphous Al₂Zr₂O₇ and 3C-SiC(001), with two interfaces", "formula": "Al16Zr16C60O76Si70", "method": "A stack is periodic, with two abrupt interfaces on 3C-SiC(001), and has no native oxide, interlayer, hydrogen or fixed charge. Both of the channel's faces end in Si. The insulator has just enough extra anions to take the electrons of the faces' cut bonds. The insulator was melted and quenched between the faces by the learned potential PET-MAD, with every mass set to 25 u, under restraints that keep the channel whole, its back bonds free of anions, the anions apart and the film unpolarised. Then r²SCAN relaxed it for up to about eight steps at one k-point, with the channel's inner planes held, and lined up the two sides by the potentials at their atoms. The insulator's edges are medians over 6 cells of the glass alone, which PET-MAD quenched and r²SCAN relaxed. They are from PBE0 with 1/ε∞ of exact exchange, in one snapshot of PET-MAD's zero-point and 300 K vibrations. The channel's edges are HSE06's at r²SCAN's lattice, with the valence edge raised as spin–orbit coupling raises r²SCAN's. The code is our DFT code, but for the channel's lattice and spin–orbit shift and the glass's ε∞, which are VASP's.", "check_against_measurements": {"summary": "This method failed its check, against internal photoemission from one group on 12 channels and photoemission from seven groups on silicon. Between channels, a change in the insulator's conduction edge over the channel's valence edge was 0.68 eV off (root mean square), where 0.5 was allowed and predicting no change gives 0.70. A change of insulator was 0.69 eV off for electrons, against 0.64, and 0.87 for holes, against 0.92. Without silica, both were about twice as far off as predicting no change. Against internal photoemission, the conduction edges of insulators other than silica lay 0.5 eV too low on silicon, on average, and 0.5 eV too high on germanium. Barriers for holes were 0.7 eV too high on average, and Al₂O₃'s and HfO₂'s on silicon 0.9 to 2.3 eV too high. Nine of the alloy channels weren't compared, SiGe among them. The channel's gap, which the barrier for electrons subtracts, is unchecked, as are the density, the permittivity and the bonds.", "properties": {}}, "caveats": ["The potential feels no long-range field, and it sets where the ions near the interface end up, and so the interface's dipole. Melting eight pairs again in r²SCAN moved their mean barriers by up to 0.7 eV, and the standard errors leave that out.", "A stack has a gap if r²SCAN gives it over 0.3 eV at its one k-point. The others are averaged in, and the mean is unsound if they are the majority.", "By our own rule, a cell is partly crystallised if its cations' strongest Bragg peak is over half a perfect crystal's. Glassy ones have 0.15 to 0.4 of it, and some lie between.", "The hybrid's gaps of these glasses can miss those of real films by about 2 eV either way. Silica's is 9.9 eV against a measured 8.9 (Afanas'ev and Stesmans, 2000)."], "this_stack": {"electron_barrier_ev": 2.763, "hole_barrier_ev": 1.352, "r2scan_gap_at_one_k_point_ev": 2.667}, "mean_of_all_stacks": {"electron_barrier_ev": 2.325, "hole_barrier_ev": 1.788, "percent_with_a_gap": 100.0}, "partly_crystallised": false, "strongest_bragg_peak_of_the_cations": 0.238, "mean_atom_of_the_channel_faces": {"bonds_to_insulator_anions": 2.0, "bonds_to_insulator_cations": 0.0, "bonds_along_the_face": 0.0, "share_with_under_four_bonds": 0.0}, "largest_force_left_ev_angstrom": 0.123, "quench_ps": 14.1, "structure_from_learned_potential": {"lattice_angstrom": [[8.708, 4.354, 0.0], [-4.354, 8.708, 0.0], [0.0, 0.0, 30.623]], "sites_fractional": [["Si", 0.0001, 0.001, 0.4256], ["Si", 0.2916, 0.0974, 0.4236], ["Si", 0.2246, 0.4096, 0.4313], ["Si", 0.5059, 0.5029, 0.4214], ["Si", 0.4249, 0.8144, 0.4282], ["Si", 0.7113, 0.9036, 0.4227], ["Si", 0.5765, 0.1917, 0.4213], ["Si", 0.8662, 0.2941, 0.4262], ["Si", 0.7821, 0.5933, 0.4203], ["Si", 0.0726, 0.6886, 0.4322], ["C", 0.2455, 0.2551, 0.3924], ["C", 0.3513, 0.9492, 0.3901], ["C", 0.4518, 0.6578, 0.3909], ["C", 0.5458, 0.3483, 0.3879], ["C", 0.648, 0.0484, 0.3883], ["C", 0.7501, 0.7502, 0.3883], ["C", 0.8427, 0.4434, 0.3889], ["C", 0.9456, 0.153, 0.3925], ["C", 0.0501, 0.8445, 0.3941], ["C", 0.1488, 0.551, 0.3951], ["Si", 0.0976, 0.2037, 0.3564], ["Si", 0.2008, 0.8959, 0.3564], ["Si", 0.2982, 0.6038, 0.3569], ["Si", 0.3945, 0.2999, 0.3545], ["Si", 0.4979, 0.9985, 0.3539], ["Si", 0.5986, 0.7021, 0.3539], ["Si", 0.6956, 0.3968, 0.3531], ["Si", 0.7986, 0.1006, 0.3545], ["Si", 0.9022, 0.7987, 0.355], ["Si", 0.0006, 0.4975, 0.3564], ["C", 0.15, 0.05, 0.3199], ["C", 0.45, 0.15, 0.3199], ["C", 0.35, 0.45, 0.3199], ["C", 0.65, 0.55, 0.3199], ["C", 0.55, 0.85, 0.3199], ["C", 0.85, 0.95, 0.3199], ["C", 0.75, 0.25, 0.3199], ["C", 0.05, 0.35, 0.3199], ["C", 0.95, 0.65, 0.3199], ["C", 0.25, 0.75, 0.3199], ["Si", 0.0, 0.0, 0.2844], ["Si", 0.3, 0.1, 0.2844], ["Si", 0.2, 0.4, 0.2844], ["Si", 0.5, 0.5, 0.2844], ["Si", 0.4, 0.8, 0.2844], ["Si", 0.7, 0.9, 0.2844], ["Si", 0.6, 0.2, 0.2844], ["Si", 0.9, 0.3, 0.2844], ["Si", 0.8, 0.6, 0.2844], ["Si", 0.1, 0.7, 0.2844], ["C", 0.25, 0.25, 0.2488], ["C", 0.35, 0.95, 0.2488], ["C", 0.45, 0.65, 0.2488], ["C", 0.55, 0.35, 0.2488], ["C", 0.65, 0.05, 0.2488], ["C", 0.75, 0.75, 0.2488], ["C", 0.85, 0.45, 0.2488], ["C", 0.95, 0.15, 0.2488], ["C", 0.05, 0.85, 0.2488], ["C", 0.15, 0.55, 0.2488], ["Si", 0.1, 0.2, 0.2133], ["Si", 0.2, 0.9, 0.2133], ["Si", 0.3, 0.6, 0.2133], ["Si", 0.4, 0.3, 0.2133], ["Si", 0.5, 1.0, 0.2133], ["Si", 0.6, 0.7, 0.2133], ["Si", 0.7, 0.4, 0.2133], ["Si", 0.8, 0.1, 0.2133], ["Si", 0.9, 0.8, 0.2133], ["Si", 1.0, 0.5, 0.2133], ["C", 0.15, 0.05, 0.1777], ["C", 0.45, 0.15, 0.1777], ["C", 0.35, 0.45, 0.1777], ["C", 0.65, 0.55, 0.1777], ["C", 0.55, 0.85, 0.1777], ["C", 0.85, 0.95, 0.1777], ["C", 0.75, 0.25, 0.1777], ["C", 0.05, 0.35, 0.1777], ["C", 0.95, 0.65, 0.1777], ["C", 0.25, 0.75, 0.1777], ["Si", 0.0, 0.0, 0.1422], ["Si", 0.3, 0.1, 0.1422], ["Si", 0.2, 0.4, 0.1422], ["Si", 0.5, 0.5, 0.1422], ["Si", 0.4, 0.8, 0.1422], ["Si", 0.7, 0.9, 0.1422], ["Si", 0.6, 0.2, 0.1422], ["Si", 0.9, 0.3, 0.1422], ["Si", 0.8, 0.6, 0.1422], ["Si", 0.1, 0.7, 0.1422], ["C", 0.25, 0.25, 0.1066], ["C", 0.35, 0.95, 0.1066], ["C", 0.45, 0.65, 0.1066], ["C", 0.55, 0.35, 0.1066], ["C", 0.65, 0.05, 0.1066], ["C", 0.75, 0.75, 0.1066], ["C", 0.85, 0.45, 0.1066], ["C", 0.95, 0.15, 0.1066], ["C", 0.05, 0.85, 0.1066], ["C", 0.15, 0.55, 0.1066], ["Si", 0.1016, 0.1978, 0.0717], ["Si", 0.1999, 0.9003, 0.0719], ["Si", 0.298, 0.6026, 0.0719], ["Si", 0.4022, 0.3031, 0.0704], ["Si", 0.4995, 0.0045, 0.0721], ["Si", 0.5985, 0.6997, 0.0711], ["Si", 0.7001, 0.3987, 0.068], ["Si", 0.8026, 0.0992, 0.0713], ["Si", 0.9001, 0.7936, 0.0707], ["Si", 0.9967, 0.4956, 0.0692], ["C", 0.1529, 0.0481, 0.036], ["C", 0.455, 0.1544, 0.034], ["C", 0.3459, 0.4551, 0.0357], ["C", 0.6418, 0.5506, 0.0305], ["C", 0.548, 0.8542, 0.0381], ["C", 0.8542, 0.9457, 0.0373], ["C", 0.757, 0.2461, 0.0321], ["C", 0.053, 0.3433, 0.0357], ["C", 0.9418, 0.6418, 0.0307], ["C", 0.2483, 0.7523, 0.0357], ["Si", 0.0059, 0.9855, 0.0018], ["Si", 0.2997, 0.1073, 0.001], ["Si", 0.1987, 0.4, 0.0003], ["Si", 0.4745, 0.5294, 0.9987], ["Si", 0.3956, 0.8211, 0.0028], ["Si", 0.7015, 0.8986, 0.0052], ["Si", 0.613, 0.1772, 0.9973], ["Si", 0.9199, 0.274, 0.9971], ["Si", 0.7782, 0.6138, 0.9908], ["Si", 0.1006, 0.6946, 0.0002], ["Al", 0.6782, 0.5186, 0.5755], ["O", 0.2636, 0.8253, 0.6412], ["O", 0.4423, 0.1434, 0.8644], ["O", 0.9105, 0.3425, 0.4743], ["O", 0.9246, 0.0523, 0.637], ["Al", 0.55, 0.7861, 0.692], ["O", 0.5036, 0.9621, 0.7008], ["O", 0.0537, 0.8423, 0.9751], ["O", 0.9807, 0.1969, 0.7232], ["Zr", 0.7444, 0.2827, 0.5198], ["O", 0.9294, 0.5428, 0.8693], ["O", 0.1153, 0.7087, 0.8106], ["O", 0.716, 0.2347, 0.4482], ["O", 0.3514, 0.5593, 0.7713], ["Zr", 0.0173, 0.4877, 0.6344], ["O", 0.5866, 0.4199, 0.8694], ["O", 0.427, 0.6482, 0.6885], ["O", 0.2007, 0.0893, 0.7651], ["O", 0.5897, 0.0304, 0.5905], ["O", 0.8347, 0.7874, 0.8187], ["O", 0.6574, 0.3301, 0.5864], ["O", 0.018, 0.4607, 0.571], ["O", 0.4526, 0.4549, 0.9519], ["Zr", 0.5356, 0.5667, 0.9063], ["O", 0.2237, 0.507, 0.6364], ["O", 0.959, 0.1227, 0.9744], ["O", 0.9278, 0.3861, 0.9595], ["O", 0.9905, 0.0604, 0.8268], ["Zr", 0.7982, 0.7579, 0.7485], ["Al", 0.9466, 0.6331, 0.8226], ["Zr", 0.135, 0.7772, 0.691], ["Zr", 0.0881, 0.929, 0.7917], ["O", 0.0978, 0.2844, 0.6408], ["Al", 0.9627, 0.1968, 0.6667], ["O", 0.7364, 0.776, 0.6842], ["Zr", 0.8419, 0.357, 0.7473], ["O", 0.4635, 0.0849, 0.7705], ["O", 0.5039, 0.2022, 0.6577], ["Al", 0.8644, 0.4378, 0.9086], ["O", 0.1465, 0.0502, 0.4498], ["Al", 0.6145, 0.0699, 0.7368], ["O", 0.5224, 0.8666, 0.8279], ["Al", 0.583, 0.8418, 0.5795], ["O", 0.249, 0.2522, 0.9757], ["O", 0.8532, 0.9507, 0.4497], ["Al", 0.6987, 0.9123, 0.8227], ["O", 0.3759, 0.4569, 0.4498], ["Al", 0.3367, 0.0181, 0.7309], ["O", 0.274, 0.086, 0.6793], ["Al", 0.4966, 0.5662, 0.7349], ["Zr", 0.3802, 0.6405, 0.6163], ["O", 0.5763, 0.8573, 0.4501], ["O", 0.6315, 0.4547, 0.7205], ["O", 0.8649, 0.5709, 0.7712], ["O", 0.0778, 0.9091, 0.5513], ["Al", 0.1371, 0.2412, 0.7464], ["Zr", 0.3079, 0.3075, 0.6499], ["O", 0.3264, 0.8066, 0.4686], ["Zr", 0.6077, 0.2218, 0.8885], ["O", 0.1479, 0.3956, 0.4769], ["O", 0.7852, 0.4925, 0.5289], ["Al", 0.8596, 0.1674, 0.8419], ["Zr", 0.2428, 0.8053, 0.5313], ["O", 0.7065, 0.205, 0.7138], ["O", 0.4029, 0.8773, 0.5649], ["O", 0.5993, 0.2561, 0.9521], ["O", 0.7425, 0.7712, 0.974], ["O", 0.5555, 0.6492, 0.5692], ["O", 0.4496, 0.6883, 0.9738], ["Zr", 0.0058, 0.5042, 0.5103], ["O", 0.1567, 0.5503, 0.9754], ["O", 0.254, 0.6354, 0.5622], ["O", 0.3488, 0.9615, 0.9753], ["O", 0.073, 0.3884, 0.7735], ["O", 0.6464, 0.5454, 0.4479], ["O", 0.4724, 0.4495, 0.6337], ["O", 0.7705, 0.5546, 0.6232], ["O", 0.8661, 0.3579, 0.668], ["O", 0.269, 0.9227, 0.8282], ["Zr", 0.4016, 0.9979, 0.6327], ["O", 0.7416, 0.5476, 0.9408], ["Al", 0.5245, 0.1927, 0.5744], ["O", 0.9151, 0.6308, 0.4496], ["O", 0.3879, 0.6453, 0.8703], ["Zr", 0.337, 0.7288, 0.8156], ["O", 0.6553, 0.0273, 0.9757], ["O", 0.5267, 0.8093, 0.6339], ["O", 0.2638, 0.8488, 0.7414], ["O", 0.1147, 0.6808, 0.484], ["Al", 0.1985, 0.4909, 0.747], ["Zr", 0.9109, 0.9816, 0.578], ["O", 0.9873, 0.7102, 0.6423], ["O", 0.7957, 0.2663, 0.7987], ["O", 0.2646, 0.343, 0.7176], ["Al", 0.8097, 0.7261, 0.6346], ["O", 0.5557, 0.2232, 0.519], ["O", 0.1072, 0.5876, 0.7092], ["O", 0.8561, 0.1282, 0.5389], ["O", 0.9852, 0.854, 0.7346], ["O", 0.4371, 0.1436, 0.4471], ["O", 0.7716, 0.8225, 0.5859], ["Al", 0.4209, 0.0236, 0.8245], ["O", 0.3513, 0.1764, 0.5939], ["Zr", 0.6443, 0.3473, 0.6621], ["O", 0.7213, 0.9557, 0.7661], ["O", 0.7175, 0.0576, 0.8556], ["O", 0.5847, 0.7184, 0.7499], ["O", 0.8245, 0.2755, 0.8863]]}, "structure_after_r2scan": {"lattice_angstrom": [[8.708, 4.354, 0.0], [-4.354, 8.708, 0.0], [0.0, 0.0, 30.623]], "sites_fractional": [["Si", 0.0018, 0.0013, 0.426], ["Si", 0.2941, 0.098, 0.4244], ["Si", 0.2277, 0.4092, 0.4315], ["Si", 0.5087, 0.5035, 0.4219], ["Si", 0.4278, 0.8141, 0.4286], ["Si", 0.7129, 0.904, 0.4232], ["Si", 0.5792, 0.1924, 0.4221], ["Si", 0.8691, 0.2944, 0.4263], ["Si", 0.7851, 0.5942, 0.4213], ["Si", 0.0767, 0.6898, 0.4333], ["C", 0.2475, 0.2549, 0.3927], ["C", 0.3528, 0.9494, 0.3908], ["C", 0.4538, 0.6577, 0.3913], ["C", 0.5478, 0.3486, 0.3884], ["C", 0.6492, 0.0489, 0.3889], ["C", 0.7519, 0.7504, 0.3889], ["C", 0.8442, 0.4444, 0.3894], ["C", 0.9468, 0.1529, 0.3926], ["C", 0.0516, 0.8446, 0.3946], ["C", 0.1504, 0.5514, 0.3957], ["Si", 0.0988, 0.2037, 0.3566], ["Si", 0.2018, 0.8962, 0.3568], ["Si", 0.2995, 0.6037, 0.3572], ["Si", 0.3962, 0.3004, 0.3549], ["Si", 0.499, 0.9989, 0.3543], ["Si", 0.6002, 0.7025, 0.3543], ["Si", 0.6971, 0.3972, 0.3536], ["Si", 0.7991, 0.1009, 0.3548], ["Si", 0.9033, 0.7987, 0.3554], ["Si", 0.0015, 0.4981, 0.3567], ["C", 0.15, 0.05, 0.3199], ["C", 0.45, 0.15, 0.3199], ["C", 0.35, 0.45, 0.3199], ["C", 0.65, 0.55, 0.3199], ["C", 0.55, 0.85, 0.3199], ["C", 0.85, 0.95, 0.3199], ["C", 0.75, 0.25, 0.3199], ["C", 0.05, 0.35, 0.3199], ["C", 0.95, 0.65, 0.3199], ["C", 0.25, 0.75, 0.3199], ["Si", 0.0, 0.0, 0.2844], ["Si", 0.3, 0.1, 0.2844], ["Si", 0.2, 0.4, 0.2844], ["Si", 0.5, 0.5, 0.2844], ["Si", 0.4, 0.8, 0.2844], ["Si", 0.7, 0.9, 0.2844], ["Si", 0.6, 0.2, 0.2844], ["Si", 0.9, 0.3, 0.2844], ["Si", 0.8, 0.6, 0.2844], ["Si", 0.1, 0.7, 0.2844], ["C", 0.25, 0.25, 0.2488], ["C", 0.35, 0.95, 0.2488], ["C", 0.45, 0.65, 0.2488], ["C", 0.55, 0.35, 0.2488], ["C", 0.65, 0.05, 0.2488], ["C", 0.75, 0.75, 0.2488], ["C", 0.85, 0.45, 0.2488], ["C", 0.95, 0.15, 0.2488], ["C", 0.05, 0.85, 0.2488], ["C", 0.15, 0.55, 0.2488], ["Si", 0.1, 0.2, 0.2133], ["Si", 0.2, 0.9, 0.2133], ["Si", 0.3, 0.6, 0.2133], ["Si", 0.4, 0.3, 0.2133], ["Si", 0.5, 1.0, 0.2133], ["Si", 0.6, 0.7, 0.2133], ["Si", 0.7, 0.4, 0.2133], ["Si", 0.8, 0.1, 0.2133], ["Si", 0.9, 0.8, 0.2133], ["Si", 1.0, 0.5, 0.2133], ["C", 0.15, 0.05, 0.1777], ["C", 0.45, 0.15, 0.1777], ["C", 0.35, 0.45, 0.1777], ["C", 0.65, 0.55, 0.1777], ["C", 0.55, 0.85, 0.1777], ["C", 0.85, 0.95, 0.1777], ["C", 0.75, 0.25, 0.1777], ["C", 0.05, 0.35, 0.1777], ["C", 0.95, 0.65, 0.1777], ["C", 0.25, 0.75, 0.1777], ["Si", 0.0, 0.0, 0.1422], ["Si", 0.3, 0.1, 0.1422], ["Si", 0.2, 0.4, 0.1422], ["Si", 0.5, 0.5, 0.1422], ["Si", 0.4, 0.8, 0.1422], ["Si", 0.7, 0.9, 0.1422], ["Si", 0.6, 0.2, 0.1422], ["Si", 0.9, 0.3, 0.1422], ["Si", 0.8, 0.6, 0.1422], ["Si", 0.1, 0.7, 0.1422], ["C", 0.25, 0.25, 0.1066], ["C", 0.35, 0.95, 0.1066], ["C", 0.45, 0.65, 0.1066], ["C", 0.55, 0.35, 0.1066], ["C", 0.65, 0.05, 0.1066], ["C", 0.75, 0.75, 0.1066], ["C", 0.85, 0.45, 0.1066], ["C", 0.95, 0.15, 0.1066], ["C", 0.05, 0.85, 0.1066], ["C", 0.15, 0.55, 0.1066], ["Si", 0.1017, 0.1981, 0.0719], ["Si", 0.2, 0.9005, 0.0719], ["Si", 0.2982, 0.6025, 0.0719], ["Si", 0.4023, 0.3032, 0.0704], ["Si", 0.4997, 0.0049, 0.0721], ["Si", 0.5985, 0.6997, 0.0712], ["Si", 0.7002, 0.3991, 0.0683], ["Si", 0.8025, 0.0998, 0.0714], ["Si", 0.9, 0.7943, 0.0709], ["Si", 0.9972, 0.4959, 0.0695], ["C", 0.1527, 0.0486, 0.0366], ["C", 0.4555, 0.1551, 0.0343], ["C", 0.3465, 0.455, 0.0362], ["C", 0.6429, 0.5505, 0.0312], ["C", 0.5479, 0.8544, 0.0387], ["C", 0.8539, 0.9466, 0.0381], ["C", 0.757, 0.2469, 0.033], ["C", 0.0535, 0.3439, 0.0366], ["C", 0.9423, 0.6426, 0.0316], ["C", 0.2486, 0.7525, 0.0363], ["Si", 0.0053, 0.9867, 0.0027], ["Si", 0.2999, 0.1074, 0.0018], ["Si", 0.1985, 0.4006, 0.0011], ["Si", 0.476, 0.5286, 0.9994], ["Si", 0.396, 0.8209, 0.0036], ["Si", 0.7012, 0.8997, 0.0062], ["Si", 0.6141, 0.1791, 0.998], ["Si", 0.9198, 0.2754, 0.9985], ["Si", 0.7811, 0.6149, 0.9924], ["Si", 0.1007, 0.696, 0.0011], ["Al", 0.6965, 0.5179, 0.578], ["O", 0.2857, 0.8258, 0.6449], ["O", 0.4575, 0.1474, 0.8671], ["O", 0.918, 0.339, 0.4745], ["O", 0.9498, 0.0509, 0.6404], ["Al", 0.5719, 0.7866, 0.695], ["O", 0.5235, 0.9619, 0.7042], ["O", 0.0531, 0.8433, 0.9766], ["O", 0.0032, 0.2019, 0.7258], ["Zr", 0.7569, 0.2799, 0.5206], ["O", 0.9467, 0.5483, 0.8726], ["O", 0.134, 0.7155, 0.8146], ["O", 0.7189, 0.237, 0.449], ["O", 0.3758, 0.5597, 0.7748], ["Zr", 0.0363, 0.488, 0.6341], ["O", 0.603, 0.4252, 0.8714], ["O", 0.4502, 0.6486, 0.6921], ["O", 0.2223, 0.0929, 0.7688], ["O", 0.6079, 0.0329, 0.5959], ["O", 0.8529, 0.7898, 0.8217], ["O", 0.6709, 0.3301, 0.5885], ["O", 0.0377, 0.4664, 0.5711], ["O", 0.4588, 0.455, 0.9524], ["Zr", 0.5455, 0.5704, 0.9081], ["O", 0.2426, 0.5102, 0.6402], ["O", 0.9585, 0.1243, 0.9759], ["O", 0.9306, 0.3892, 0.9617], ["O", 0.0086, 0.0643, 0.8302], ["Zr", 0.8204, 0.7614, 0.7509], ["Al", 0.9665, 0.638, 0.8257], ["Zr", 0.1558, 0.7799, 0.6944], ["Zr", 0.1078, 0.9334, 0.7953], ["O", 0.1182, 0.2867, 0.643], ["Al", 0.9844, 0.1984, 0.6693], ["O", 0.7575, 0.7749, 0.6867], ["Zr", 0.8637, 0.3616, 0.7495], ["O", 0.4849, 0.0875, 0.7735], ["O", 0.52, 0.2041, 0.664], ["Al", 0.8747, 0.4428, 0.9102], ["O", 0.1484, 0.0505, 0.4502], ["Al", 0.635, 0.072, 0.7393], ["O", 0.5412, 0.8699, 0.8307], ["Al", 0.6024, 0.8441, 0.5828], ["O", 0.249, 0.2525, 0.9772], ["O", 0.8546, 0.952, 0.4504], ["Al", 0.7173, 0.914, 0.825], ["O", 0.3787, 0.4578, 0.4503], ["Al", 0.3569, 0.0193, 0.7344], ["O", 0.2918, 0.0854, 0.6831], ["Al", 0.5207, 0.567, 0.7382], ["Zr", 0.4015, 0.6407, 0.6197], ["O", 0.5786, 0.8577, 0.4507], ["O", 0.6568, 0.4567, 0.7234], ["O", 0.887, 0.5756, 0.7742], ["O", 0.0988, 0.9084, 0.5551], ["Al", 0.1591, 0.2442, 0.7496], ["Zr", 0.3282, 0.3103, 0.6532], ["O", 0.3327, 0.8043, 0.47], ["Zr", 0.6235, 0.2266, 0.8894], ["O", 0.1543, 0.392, 0.4777], ["O", 0.7978, 0.4891, 0.5307], ["Al", 0.8765, 0.1715, 0.8438], ["Zr", 0.2629, 0.8051, 0.5332], ["O", 0.7297, 0.2055, 0.7164], ["O", 0.4231, 0.8808, 0.5667], ["O", 0.6068, 0.2594, 0.9529], ["O", 0.743, 0.7715, 0.9759], ["O", 0.5766, 0.6513, 0.5734], ["O", 0.4497, 0.6876, 0.9752], ["Zr", 0.0142, 0.5034, 0.5098], ["O", 0.1568, 0.5515, 0.9769], ["O", 0.2779, 0.6381, 0.5653], ["O", 0.3488, 0.9615, 0.9768], ["O", 0.0964, 0.3905, 0.7771], ["O", 0.6489, 0.5463, 0.4488], ["O", 0.4938, 0.4514, 0.6377], ["O", 0.7956, 0.556, 0.6243], ["O", 0.8857, 0.3577, 0.6694], ["O", 0.2879, 0.9275, 0.8317], ["Zr", 0.4208, 0.9994, 0.6365], ["O", 0.7499, 0.5517, 0.9418], ["Al", 0.5414, 0.1909, 0.5765], ["O", 0.9188, 0.6307, 0.4508], ["O", 0.4014, 0.6505, 0.8717], ["Zr", 0.3573, 0.735, 0.8167], ["O", 0.6553, 0.0284, 0.977], ["O", 0.5459, 0.8112, 0.6371], ["O", 0.286, 0.8502, 0.7459], ["O", 0.1187, 0.6823, 0.4857], ["Al", 0.2226, 0.4928, 0.7507], ["Zr", 0.9331, 0.9851, 0.5809], ["O", 0.0085, 0.7093, 0.6464], ["O", 0.8151, 0.2733, 0.8011], ["O", 0.2864, 0.3451, 0.7209], ["Al", 0.8319, 0.7274, 0.6369], ["O", 0.5713, 0.2118, 0.5211], ["O", 0.1315, 0.5944, 0.7149], ["O", 0.8734, 0.1339, 0.5432], ["O", 0.0072, 0.8592, 0.738], ["O", 0.4394, 0.145, 0.4481], ["O", 0.7921, 0.8272, 0.5892], ["Al", 0.4396, 0.0269, 0.8272], ["O", 0.3718, 0.1786, 0.5983], ["Zr", 0.6635, 0.3455, 0.6652], ["O", 0.7419, 0.9581, 0.7687], ["O", 0.7339, 0.0616, 0.8571], ["O", 0.6076, 0.72, 0.753], ["O", 0.8398, 0.2794, 0.8882]]}, "definitions": "The barrier for holes is the channel's valence edge less the insulator's, and that for electrons is the insulator's conduction edge less the channel's. By our own rule, the glass's valence edge passes over one filled level for every 20 anions, which in oxides usually puts it 0.2 to 0.7 eV under the highest, and with nitrogen can put it further. Its conduction edge passes over up to as many empty levels that are spread over fewer than ten atoms.", "run_times": ["r²SCAN and HSE06 on the channel's crystal in our DFT code (8 atoms): 9 s on 16 vCPUs (AMD EPYC).", "melt, quench and vibrations of the glass with PET-MAD, 6 runs (110 atoms): 1,083 to 4,447 s each on 4 vCPUs (AMD EPYC, Intel Xeon).", "r²SCAN relaxation of the glass in our DFT code, 6 runs (110 atoms): 102 to 348 s each on 16 vCPUs (AMD EPYC, Intel Xeon).", "levels of the glass in our DFT code, once with HSE06 and twice with dielectric-dependent PBE0, 6 runs (110 atoms): 188 to 1,112 s each on 16 vCPUs (AMD EPYC, Intel Xeon).", "melt and quench of the insulator on the channel with PET-MAD, 10 runs (238 atoms): 722 to 1,669 s each on 16 vCPUs (AMD EPYC, Intel Xeon).", "r²SCAN relaxation of the stack in our DFT code, 10 runs (238 atoms): 78 to 240 s each on 16 vCPUs (AMD EPYC, Intel Xeon)."]}